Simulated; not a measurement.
{"film": "amorphous InGaZnO₄ (cooled at 270 K/ps)", "defect": "one added H", "series": "Added H atoms in amorphous InGaZnO₄ (cooled at 270 K/ps), from site to site", "method": "Plane-wave PAW DFT in our DFT code, at the one k-point (¼, ¼, ¼) and at the film's own fixed lattice. r²SCAN found the structures, with the middle of a smooth cutoff at 330 eV in the searches and then at 540 eV. HSE06, DD-PBE0 and HISS are single points at those structures, at 510 eV. DD-PBE0 has 1/ε∞ = 0.279 of exact exchange, by the film's calculated ε∞, and HISS is a double range-separated hybrid. An even number of electrons was relaxed without spin, and then tested for a lower magnetic state in r²SCAN, but in the hybrids only at saddles with a narrow gap. \"HSE06, relaxed\" is no single point, but has each structure converged again in HSE06. At each charge DFT relaxed starting structures about the site, and for a full shell that stayed there a learned potential proposed more. The lowest form at the site was taken, which needn't be the lowest in the cell. Where hops were searched, it then settled, step by step, into any lower minimum that it reaches with its electrons kept, either over less than 0.2 eV or, if that minimum is no hop away, by a way no higher than its lowest hop. Values are for the settled form unless they say otherwise. H was searched throughout one sphere, of radius 3.5 Å about an O, so its forms lie at different places. At +1 it's a hydroxyl. At −1 it was searched as H⁻ on metal, and separately as a hydroxyl beside two electrons that metals trap within 4.2 Å of the H, and a level takes the lower of those in each method unless it says otherwise. That second search mostly began by drawing two metals together as the O between them made way. It had no learned potential, hops or settling, so how fast its form arises is unknown, and charge 0 wasn't started from it. A hop moves an O or H by over 1.5 Å to another site, or changes what an H is bonded to. It keeps any trapped electrons at every minimum and saddle on its way, and in r²SCAN has a barrier back of at least 0.15 eV. Its barrier is r²SCAN's highest saddle over the start, with no zero-point energy or correction for images. Where it has several, those within 0.1 eV of that one were tested too, and some lower ones, as where its prefactor is large. Its rate adds the waiting time over any of them that lengthens the wait by a quarter or more in some method. An untested one may still be the slowest. A rate is along that one way, and counts no time in any minimum but the start. A hop's end may fall further. A single hop may be undone, so these aren't the activation energies of diffusion. Climbing-image nudged elastic bands (NEBs) ran towards the likeliest neighbouring minima. A saddle was sought at each hump, and any that converged was relaxed down both sides, until saddles, or NEBs with no hump, joined the two ends, or a few rounds had run. The lowest hops found are given, with each sort of end in turn. Rates are from harmonic transition-state theory with quantum modes and no thermal expansion, times Skodje and Truhlar's tunnelling factor for a parabolic barrier. A prefactor is one saddle's rate divided by exp(−barrier/kT), so it includes the zero-point energy, which the barrier leaves out. Every method's rate has r²SCAN's prefactor, in which any other mode within 15 cm⁻¹ of zero counts as 15. The modes are the whole cell's, at the lower cutoff. Structures and charges are r²SCAN's. In, Ga and Zn count as bonded to O within 2.65, 2.35 and 2.5 Å, and to H within 2.45, 2.2 and 2.25. A bond to O is broken or made if it passes that by 0.15 Å on both sides. Coordinates are in Å from the O, the vacant site, the H or the middle of two H.", "film's_making": "The film is modelled by 8 cubic, periodic and stoichiometric cells of 168 atoms, with no surface and no hydrogen of their own. A learned potential cooled each from a melt, at 270 K/ps from 1,900 to 700 K, at no pressure. r²SCAN relaxed the cells to zero pressure, though a cube keeps a shear stress of about 1 GPa, and aged them: it put a vacancy (neutral, and +2) or a proton at each O, or a hydride beside each metal atom, relaxed, undid that and relaxed again, and kept any form that was over 0.04 eV lower with no O–O or metal–metal bond. A wider search can still find lower ones. A sputtered or ALD film isn't made so, and its structure may differ.", "known_errors": "At 34 sites r²SCAN's search was repeated with twice the effort and another seed. Of their 50 lowest barriers, 37 stayed within 0.05 eV. The rest moved by a median of 24%, and three several-fold, mostly as the defect began in another form. At the full cutoff and with opposite finite differences, 12 hops' r²SCAN prefactors moved by 0.08 of a decade (root mean square; 20%), but the harmonic approximation itself wasn't tested. Converged again in cells eight times as large, in r²SCAN at the lower cutoff, 61 barriers moved by 0.10 eV (root mean square; 12% of their mean), and most where the defect rearranges the film widely. Nine more had saddles whose filled level lay over r²SCAN's conduction edge or within 0.3 eV of it, and at least four of those ionised. Even with their electrons kept at the defect, the nine fell by 25% on average (17% in HSE06 at those structures), and two by over 75%. At the same structures, 31 r²SCAN barriers differed in VASP by 0.05 eV (root mean square; 6%). Against the RPA at the same structures, 36 barriers of defects with H were on average 12% lower in r²SCAN, and 7 to 8% in HSE06 and DD-PBE0, while HISS's scattered by 12%. For 24 of bare vacancies, the root mean square difference was 5% in HSE06 and DD-PBE0, 10% in r²SCAN and 14% in HISS. ", "lab_check": "We found no measurement of single hops in a film, or of H⁻'s, so only H⁺'s long-range diffusion was tested. For H⁺ in crystalline In₂O₃, HSE06's diffusivity at 450 °C was 6 times the measured one, within our bar of 30 times, but its activation energy was 44% (0.21 eV) too high, which misses our bar of 25%. In amorphous InGaZnO₄, HSE06's diffusivity (a geometric mean of eight cells) was off from four measured ones by a factor of 12 (from the logarithms' root mean square), within the bar of 30, being about 12 times too low at 100 °C and 19 times too high at 400. Its activation energy was 54% (0.44 eV) over the slope through those four, which misses the bar of 25%, and the other methods' were 46 to 68% over. The search was widened after the first comparison, in which HSE06 had a factor of 14 and 61%. The four are from one study, by way of a later paper's figure, of films rich in H whose ratio we took to be 1:1:1, and don't lie on one line: deuterium's slope up to 200 °C is 0.89 eV, and H's from 300 °C is 1.29. In crystalline ZnO, where we set no bar as measured slopes disagree, HSE06's diffusivity at 300 °C was about 85 times two measured ones, which traps may lower. Models of films' anneals and transistors' drift that were built on like calculations have missed their tests against measurements.", "cell": {"atoms": "In24 Ga24 Zn24 O96", "side_Å": 12.87, "film's_density_g/cm³": 5.75}, "site": "cell 4, site 121, an O that was chosen at random, apart from its cell's others", "charges": [{"charge": "+1", "start": {"hydrogen_is": "a hydroxyl", "hydrogen": [{"nearest_O_Å": 0.978, "next_O_Å": 1.89, "between_those_O_Å": 2.75, "nearest_O's_metals": "In at 2.15 Å (5 O), In at 2.18 Å (6 O), In at 2.43 Å (7 O)", "Bader_charge_e": 0.61}]}, "search": "16 relaxations at neighbouring places, 29 NEBs and 29 saddles", "hops": [{"hop": "the proton moves to another O", "saddles_on_the_way": 1, "H_moves_Å": [2.13], "film's_change": {"furthest_move": "Zn by 0.89 Å", "move_over_0.5_Å": "1 Zn", "bonds_broken": "1 Zn–O", "bonds_made": "1 Zn–O"}, "saddle": {"its_unstable_mode_moves_most": "H", "hydrogen": [{"nearest_O_Å": 1.172, "next_O_Å": 1.31, "between_those_O_Å": 2.43, "nearest_O's_metals": "Zn at 2.06 Å (4 O), In at 2.19 Å (5 O), Zn at 2.22 Å (4 O), In at 2.56 Å (6 O)", "Bader_charge_e": 0.61}], "atoms_within_3.5_Å_of_the_moving_H_xyz": "H 0.00 0.00 0.00; O 0.87 0.76 -0.22; O -1.15 -0.40 0.51; In -1.37 1.70 0.59; Zn 1.55 0.73 1.73; Zn 2.37 -0.86 -0.48; O 2.03 -1.18 1.46; O 0.26 -2.85 -0.20; O -2.18 1.39 -1.30; O 0.07 2.01 2.23; In -2.80 -0.85 -1.11; O -1.36 -1.24 -2.62; O 1.92 -1.18 -2.29; In -1.94 -1.67 2.03; In 2.44 1.99 -1.10; Zn -1.06 1.66 -2.81; In 0.36 -2.55 -2.34; Ga 1.13 -2.96 1.42", "imaginary_wavenumber_cm⁻¹": 993}, "end": {"hydrogen_is": "a hydroxyl", "hydrogen": [{"nearest_O_Å": 0.983, "next_O_Å": 1.93, "between_those_O_Å": 2.79, "nearest_O's_metals": "In at 2.13 Å (6 O), Zn at 2.14 Å (4 O), In at 2.32 Å (6 O)", "Bader_charge_e": 0.61}]}, "end_over_the_start_eV": {"r²SCAN": 0.41, "HSE06": 0.45, "DD-PBE0": 0.46, "HISS": 0.49, "HSE06, relaxed": 0.45}, "barrier_eV": {"r²SCAN": 0.88, "HSE06": 0.9, "DD-PBE0": 0.91, "HISS": 0.95, "HSE06, relaxed": 0.9}, "barrier's_range_across_methods": {"eV": 0.07, "percent_of_their_mean": 7}, "zero-point_change_eV": -0.13, "rates": {"100 °C": {"prefactor_THz": 680.0, "log10_of_the_rate_per_second": {"r²SCAN": 3.0, "HSE06": 2.7, "DD-PBE0": 2.5, "HISS": 2.0, "HSE06, relaxed": 2.6}, "range_in_decades": 0.9, "H's_rate_over_D's": 5.3}, "250 °C": {"prefactor_THz": 180.0, "log10_of_the_rate_per_second": {"r²SCAN": 5.8, "HSE06": 5.6, "DD-PBE0": 5.5, "HISS": 5.1, "HSE06, relaxed": 5.5}, "range_in_decades": 0.7, "H's_rate_over_D's": 3.2}, "400 °C": {"prefactor_THz": 90.0, "log10_of_the_rate_per_second": {"r²SCAN": 7.4, "HSE06": 7.2, "DD-PBE0": 7.1, "HISS": 6.9, "HSE06, relaxed": 7.2}, "range_in_decades": 0.5, "H's_rate_over_D's": 2.5}}}, {"hop": "the proton moves to another O", "saddles_on_the_way": 2, "at_the_highest": "H turns on its O", "H_moves_Å": [3.02], "film's_change": {"furthest_move": "O by 0.51 Å", "move_over_0.5_Å": "1 O", "bonds_broken": "1 In–O"}, "saddle": {"its_unstable_mode_moves_most": "H", "hydrogen": [{"nearest_O_Å": 0.959, "next_O_Å": 2.27, "between_those_O_Å": 3.0, "nearest_O's_metals": "In at 2.11 Å (5 O), In at 2.14 Å (6 O)", "Bader_charge_e": 0.5}], "atoms_within_3.5_Å_of_the_moving_H_xyz": "H 0.00 0.00 0.00; O 0.69 0.10 0.66; In -1.22 -0.48 -1.73; O -2.19 0.58 -0.05; In 0.87 2.15 0.09; In -0.16 -1.40 1.87; O -0.26 1.67 -1.63; O -0.91 -2.18 -0.17; O 2.06 -2.32 -0.61; O 0.38 -0.84 -3.05; O 2.84 1.54 -0.64; O 0.03 0.23 3.34; Ga 0.48 -3.33 -0.58; O -0.65 2.96 1.60; O -2.24 -1.40 2.24; Zn -2.46 2.11 1.23", "imaginary_wavenumber_cm⁻¹": 662}, "end": {"hydrogen_is": "a hydroxyl", "hydrogen": [{"nearest_O_Å": 1.005, "next_O_Å": 1.58, "between_those_O_Å": 2.54, "nearest_O's_metals": "Zn at 2.01 Å (4 O), Zn at 2.03 Å (4 O), In at 2.55 Å (6 O), In at 2.59 Å (7 O)", "Bader_charge_e": 0.6}]}, "end_over_the_start_eV": {"r²SCAN": 0.34, "HSE06": 0.24, "DD-PBE0": 0.23, "HISS": 0.14, "HSE06, relaxed": 0.24}, "barrier_eV": {"r²SCAN": 1.08, "HSE06": 1.06, "DD-PBE0": 1.06, "HISS": 1.07, "HSE06, relaxed": 1.06}, "barrier's_range_across_methods": {"eV": 0.02, "percent_of_their_mean": 2}, "zero-point_change_eV": -0.01, "rates": {"100 °C": {"prefactor_THz": 31.0, "log10_of_the_rate_per_second": {"r²SCAN": -1.1, "HSE06": -0.8, "DD-PBE0": -0.8, "HISS": -0.9, "HSE06, relaxed": -0.8}, "range_in_decades": 0.3, "H's_rate_over_D's": 1.5}, "250 °C": {"prefactor_THz": 30.0, "log10_of_the_rate_per_second": {"r²SCAN": 3.0, "HSE06": 3.2, "DD-PBE0": 3.3, "HISS": 3.2, "HSE06, relaxed": 3.3}, "range_in_decades": 0.2, "H's_rate_over_D's": 1.4}, "400 °C": {"prefactor_THz": 30.0, "log10_of_the_rate_per_second": {"r²SCAN": 5.4, "HSE06": 5.5, "DD-PBE0": 5.5, "HISS": 5.5, "HSE06, relaxed": 5.5}, "range_in_decades": 0.2, "H's_rate_over_D's": 1.4}}}, {"hop": "the proton moves to another O", "saddles_on_the_way": 1, "H_moves_Å": [2.47], "film's_change": {"furthest_move": "Zn by 1.82 Å", "move_over_0.5_Å": "1 Zn and 2 O", "bonds_broken": "1 In–O, 1 Ga–O and 2 Zn–O", "bonds_made": "1 Ga–O and 2 Zn–O"}, "saddle": {"its_unstable_mode_moves_most": "H", "hydrogen": [{"nearest_O_Å": 1.188, "next_O_Å": 1.28, "between_those_O_Å": 2.46, "nearest_O's_metals": "Zn at 1.91 Å (4 O), Ga at 2.08 Å (5 O), In at 2.28 Å (5 O)", "Bader_charge_e": 0.6}], "atoms_within_3.5_Å_of_the_moving_H_xyz": "H 0.00 0.00 0.00; O 1.11 -0.26 0.33; O -1.11 0.25 -0.59; Zn 1.51 1.60 0.18; Zn 0.07 0.13 -2.33; Ga 0.90 -2.28 -0.09; In -2.22 -1.07 0.65; O 0.07 -2.01 -1.74; O 0.62 1.91 -1.75; O -0.67 -2.49 0.95; In -1.35 2.39 -0.87; O -0.04 2.83 0.84; O -2.01 0.51 2.18; In 2.39 -0.77 2.15", "imaginary_wavenumber_cm⁻¹": 836}, "end": {"hydrogen_is": "a hydroxyl", "hydrogen": [{"nearest_O_Å": 0.969, "next_O_Å": 2.32, "between_those_O_Å": 2.89, "nearest_O's_metals": "Zn at 1.90 Å (4 O), In at 2.24 Å (5 O)", "Bader_charge_e": 0.57}]}, "end_over_the_start_eV": {"r²SCAN": 0.76, "HSE06": 0.74, "DD-PBE0": 0.71, "HISS": 0.64, "HSE06, relaxed": 0.75}, "barrier_eV": {"r²SCAN": 1.16, "HSE06": 1.18, "DD-PBE0": 1.18, "HISS": 1.23, "HSE06, relaxed": 1.18}, "barrier's_range_across_methods": {"eV": 0.08, "percent_of_their_mean": 6}, "zero-point_change_eV": -0.11, "rates": {"100 °C": {"prefactor_THz": 1100.0, "log10_of_the_rate_per_second": {"r²SCAN": -0.6, "HSE06": -0.9, "DD-PBE0": -0.9, "HISS": -1.6, "HSE06, relaxed": -0.9}, "range_in_decades": 1.0, "H's_rate_over_D's": 4.3}, "250 °C": {"prefactor_THz": 350.0, "log10_of_the_rate_per_second": {"r²SCAN": 3.4, "HSE06": 3.2, "DD-PBE0": 3.2, "HISS": 2.7, "HSE06, relaxed": 3.2}, "range_in_decades": 0.7, "H's_rate_over_D's": 2.8}, "400 °C": {"prefactor_THz": 200.0, "log10_of_the_rate_per_second": {"r²SCAN": 5.6, "HSE06": 5.5, "DD-PBE0": 5.5, "HISS": 5.1, "HSE06, relaxed": 5.5}, "range_in_decades": 0.6, "H's_rate_over_D's": 2.3}}}]}, {"charge": "−1", "start": {"hydrogen_is": "H on metal", "hydrogen": [{"nearest_O_Å": 2.622, "its_metals": "Zn at 1.55 Å (2 O)", "Bader_charge_e": -0.4}]}, "search": "41 relaxations at neighbouring places, 21 NEBs and 31 saddles", "ionising": "It can give electrons to the conduction band, as it becomes a hydroxyl. In r²SCAN the lowest such way found has its top 1.61 eV over the start. That is only an upper bound, and has no rate, since the band lies well over its true edge at this k-point.", "hops": [{"hop": "H moves among the metals", "saddles_on_the_way": 2, "H_moves_Å": [2.02], "film's_change": {"furthest_move": "Zn by 2.51 Å", "move_over_0.5_Å": "2 Zn and 1 O", "bonds_broken": "2 Zn–O", "bonds_made": "4 Zn–O"}, "saddle": {"its_unstable_mode_moves_most": "H", "hydrogen": [{"nearest_O_Å": 2.51, "its_metals": "Ga at 2.02 Å (5 O), Zn at 2.12 Å (3 O)", "Bader_charge_e": -0.49}], "atoms_within_3.5_Å_of_the_moving_H_xyz": "H 0.00 0.00 0.00; Ga -1.93 -0.13 0.59; Zn 1.93 -0.42 0.77; Ga -0.07 -1.93 -1.12; O 1.18 -2.20 0.25; O -1.06 -0.65 2.19; O -1.68 1.79 0.99; O 0.46 -0.85 -2.50; O -1.60 -2.16 -0.05; Zn -0.37 -2.64 1.68; O -2.99 0.08 -1.01; Zn 2.25 -0.05 -2.29; In -0.69 1.37 2.86; O 3.24 0.29 -0.53", "imaginary_wavenumber_cm⁻¹": 432}, "end": {"hydrogen_is": "H on metal", "hydrogen": [{"nearest_O_Å": 2.672, "its_metals": "Zn at 1.63 Å (3 O), In at 1.97 Å (5 O)", "Bader_charge_e": -0.43}]}, "end_over_the_start_eV": {"r²SCAN": 0.06, "HSE06": 0.08, "DD-PBE0": 0.09, "HISS": 0.18, "HSE06, relaxed": 0.08}, "barrier_eV": {"r²SCAN": 0.88, "HSE06": 0.93, "DD-PBE0": 0.97, "HISS": 1.16, "HSE06, relaxed": 0.94}, "barrier's_range_across_methods": {"eV": 0.28, "percent_of_their_mean": 29}, "zero-point_change_eV": -0.1, "rates": {"100 °C": {"prefactor_THz": 170.0, "log10_of_the_rate_per_second": {"r²SCAN": 2.4, "HSE06": 1.6, "DD-PBE0": 1.2, "HISS": -1.4, "HSE06, relaxed": 1.5}, "range_in_decades": 3.8, "H's_rate_over_D's": 1.9}, "250 °C": {"prefactor_THz": 86.0, "log10_of_the_rate_per_second": {"r²SCAN": 5.5, "HSE06": 4.9, "DD-PBE0": 4.6, "HISS": 2.8, "HSE06, relaxed": 4.9}, "range_in_decades": 2.7, "H's_rate_over_D's": 1.6}, "400 °C": {"prefactor_THz": 63.0, "log10_of_the_rate_per_second": {"r²SCAN": 7.2, "HSE06": 6.8, "DD-PBE0": 6.6, "HISS": 5.1, "HSE06, relaxed": 6.8}, "range_in_decades": 2.1, "H's_rate_over_D's": 1.5}}}, {"hop": "H moves among the metals", "saddles_on_the_way": 2, "H_moves_Å": [3.1], "film's_change": {"furthest_move": "Zn by 2.72 Å", "move_over_0.5_Å": "1 Zn and 4 O", "bonds_broken": "2 In–O, 1 Ga–O and 2 Zn–O", "bonds_made": "2 Ga–O and 3 Zn–O"}, "saddle": {"its_unstable_mode_moves_most": "H", "hydrogen": [{"nearest_O_Å": 2.366, "its_metals": "Zn at 1.62 Å (4 O), Ga at 2.15 Å (4 O), Zn at 2.18 Å (3 O)", "Bader_charge_e": -0.44}], "atoms_within_3.5_Å_of_the_moving_H_xyz": "H 0.00 0.00 0.00; Zn -1.23 0.30 -1.02; Ga -0.97 -1.60 1.06; Zn -0.28 1.55 1.51; O -0.93 -0.02 2.18; O -1.63 -2.10 -0.63; O -0.36 -0.21 -2.71; O 2.18 1.23 -1.44; O -1.47 2.25 -1.38; O 0.51 -2.37 1.88; O -3.11 0.29 -0.07; In 0.60 2.67 -1.58; O 0.89 2.91 1.06; In 0.75 -0.79 3.27", "imaginary_wavenumber_cm⁻¹": 187}, "end": {"hydrogen_is": "H on metal", "hydrogen": [{"nearest_O_Å": 2.384, "its_metals": "Zn at 1.77 Å (3 O), Zn at 1.82 Å (3 O), In at 1.89 Å (5 O)", "Bader_charge_e": -0.44}]}, "end_over_the_start_eV": {"r²SCAN": 0.61, "HSE06": 0.58, "DD-PBE0": 0.55, "HISS": 0.5}, "barrier_eV": {"r²SCAN": 1.11, "HSE06": 1.19, "DD-PBE0": 1.21, "HISS": 1.36, "HSE06, relaxed": 1.21}, "barrier's_range_across_methods": {"eV": 0.25, "percent_of_their_mean": 20}, "zero-point_change_eV": -0.03, "other_saddles_that_slow_it": [{"over_r²SCAN's_highest_eV": {"r²SCAN": -0.01, "HSE06": 0.0, "DD-PBE0": 0.0, "HISS": -0.02}, "imaginary_wavenumber_cm⁻¹": 67, "zero-point_change_eV": 0.0, "prefactor_THz": {"100 °C": 4.3, "250 °C": 4.4, "400 °C": 4.4}}], "rates": {"100 °C": {"prefactor_THz": 8.5, "log10_of_the_rate_per_second": {"r²SCAN": -2.5, "HSE06": -3.7, "DD-PBE0": -4.0, "HISS": -5.7, "HSE06, relaxed": -3.9}, "range_in_decades": 3.3, "H's_rate_over_D's": 1.0}, "250 °C": {"prefactor_THz": 7.1, "log10_of_the_rate_per_second": {"r²SCAN": 1.8, "HSE06": 0.9, "DD-PBE0": 0.7, "HISS": -0.5, "HSE06, relaxed": 0.8}, "range_in_decades": 2.3, "H's_rate_over_D's": 1.1}, "400 °C": {"prefactor_THz": 6.5, "log10_of_the_rate_per_second": {"r²SCAN": 4.1, "HSE06": 3.5, "DD-PBE0": 3.3, "HISS": 2.3, "HSE06, relaxed": 3.4}, "range_in_decades": 1.8, "H's_rate_over_D's": 1.1}}, "notes": ["At the end, relaxing in HSE06 led to another structure, with a move of 1.5 Å, so that has no value.", "Its rates, and H's over D's (in r²SCAN), count the other saddle given too, while the barrier and the prefactor beside them are those of r²SCAN's highest alone. A height over it is from single points at both saddles, as the search left them, with spin tested only at a narrow gap. Relaxed HSE06 takes HSE06's."]}]}], "note_on_the_runs": "A run of rough relaxations has up to four, with the time of all and the steps of the longest.", "run_times": ["rough r²SCAN relaxations of a search, in our DFT code, 16 runs (169 atoms): 128 to 783 s each on 8 vCPUs (AMD EPYC, Intel Xeon).", "rough r²SCAN bands, with their saddles and descents, in our DFT code, 50 runs (169 atoms): 175 to 2,176 s each on 8 vCPUs (AMD EPYC, Intel Xeon).", "r²SCAN saddle search and single point, in our DFT code, 6 runs (169 atoms): 248 to 421 s each on 8 vCPUs (AMD EPYC).", "single points in HSE06, DD-PBE0, HISS, with the search for lower states, in our DFT code, 10 runs (169 atoms): 37 to 55 s each on one H200.", "HSE06 saddle search and single point, in our DFT code, 5 runs (169 atoms): 27 to 39 s each on one H200.", "r²SCAN relaxation and single point, in our DFT code, 5 runs (169 atoms): 213 to 270 s each on 8 vCPUs (AMD EPYC).", "HSE06 relaxation and single point, in our DFT code, 5 runs (169 atoms): 21 to 29 s each on one H200.", "the whole cell's rough r²SCAN force constants, by finite differences, in our DFT code, 7 runs (169 atoms): 167 to 204 s each on one H200.", "the whole cell's rough r²SCAN force constants, by finite differences, in our DFT code (169 atoms): 186 s on one H100.", "single points in r²SCAN, HSE06, DD-PBE0, HISS, with the search for lower states, in our DFT code, 2 runs (169 atoms): 44 to 63 s each on one H100."]}